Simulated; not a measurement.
{"formula": "Cu3B7O13I", "space_group": "F-43c", "property": "magnetic ground state among collinear orders", "method": {"name": "r²SCAN", "program": "dft", "known_error": "On insulators without a U in our tests, it told rightly whether a magnet has a net moment or is an antiferromagnet in 124 of 135, missed measured ordered moments by 0.4 μB on average, and gave an order to 9 of 22 that really have none. Its competing phases and elements may have used any of our builds. Put on one zero, their energies agreed within 0.13 meV per atom in nine of ten, but about one magnetic run in fifty ended in another state."}, "notes": ["The moments are spins alone, and a site's is that within a sphere whose radius is about 0.4 of its atom's shortest bond.", "A label such as O2 counts that element's sites, in the structure's order.", "The values with spin–orbit coupling rest on a further run, with no atom moved and the spins started along c. All the others leave it out.", "r²SCAN binds monovalent Cu in halides too weakly against divalent Cu and the metal, by 0.3 to 0.5 eV for each Cu atom in our tests against measurement. So it makes the real CuCl, CuBr and CuI unstable, and halides with less Cu too stable.", "The ground state's band edges weren't searched for again with spin–orbit coupling, so its gap with that may be too wide. The ground state's two gaps alone don't show whether spin–orbit coupling has inverted the bands.", "With spin–orbit coupling a gap in r²SCAN is usually too narrow, unless the bands are inverted, so it needn't be nearer the real one than the gap without."], "caution": "Some of these results are doubtful; see the notes after them.", "structure": {"cell": {"a": 12.013}, "sites": [["Cu", "24c", 0, 0.25, 0.25], ["B", "24d", 0.25, 0, 0], ["B", "32e", 0.0807, 0.0807, 0.0807], ["O", "8a", 0, 0, 0], ["O", "96h", 0.0175, 0.0984, 0.18], ["I", "8b", 0.25, 0.25, 0.25]], "relaxed_in": "r²SCAN", "starting_structure": "a measured one from the Crystallography Open Database"}, "values": {"magnetic_order": "antiferromagnetic", "kind_of_order_is_decided_in_this_method": true, "net_moment_μB_per_formula_unit": 0.0, "site_moments_μB": {"Cu": [0.72, -0.72], "O2": [0.04, -0.04]}, "with_spin_orbit": {"sizes_of_spin_moments_μB": {"Cu": 0.72}}, "without_it_on_the_same_k_points": {"sizes_of_spin_moments_μB": {"Cu": 0.72}}, "list_of_orders": [{"order": "the ground state's order (spins opposed in half of the Cu–Cu pairs at 4.25 Å, all of the other Cu–Cu pairs at 6.01 Å and all of the bridged Cu–Cu pairs at 6.01 Å)", "energy_meV_per_magnetic_atom": -4.7}, {"order": "spins opposed in 2/3 of the Cu–Cu pairs at 4.25 Å, 2/3 of the other Cu–Cu pairs at 6.01 Å and none of the bridged Cu–Cu pairs at 6.01 Å", "energy_meV_per_magnetic_atom": -3.4}, {"order": "spins opposed in half of the Cu–Cu pairs at 4.25 Å, 2/3 of the other Cu–Cu pairs at 6.01 Å and 2/3 of the bridged Cu–Cu pairs at 6.01 Å", "energy_meV_per_magnetic_atom": -2.8}, {"order": "parallel spins", "energy_meV_per_magnetic_atom": 0}]}, "ground_state": {"method": "r²SCAN", "program": "dft", "energy_above_hull_meV_per_atom": 14}, "notes_on_the_results": {"notes": ["By their coarse meshes of k-points, the list's energies can be several meV off.", "Spins are opposed in half of the Cu–Cu pairs at 4.25 Å and in all at 6.01 Å. The spins form alternating (111) layers, 3.5 Å apart. The pairs that I bridges at over 140° are Cu–I–Cu at 6.01 Å (180°), all opposed.", "This is the lowest state found from 11 collinear starts. The list's distances and energies, per Cu, are from rougher runs with fewer k-points, on the structure relaxed from parallel spins. With the full k-points, and relaxed only where that promised a gain, this state lies 5.0 meV per Cu below parallel spins. Relaxing this order promised next to no gain, so its structure is the one to which the parallel start relaxed. The list leaves out further states, from −1.5 up. In the list, the states at −2.8 and 0 are metals.", "Without a U, the gap in r²SCAN of a compound with moments on an open d shell can be several times too narrow."]}}